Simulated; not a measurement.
{"formula": "MoSeS", "space_group": "P-3m1", "property": "point defect", "of": {"defect": "Se on S's site"}, "method": {"name": "r²SCAN+rVV10 supercell at one k-point, searched from several starting structures in PBEsol, corrected for its size, and set against HSE06's band edges", "program": "VASP 6.6.1, with our DFT code for the band edges and the permittivity, and pydefect 0.10.1 for the correction", "known_error": "This sort of defect wasn't checked systematically, but donors' levels deeper than 0.1 eV were 0.4 eV from measured ones on average, and anion vacancies' 0.6 eV; formation energies were 0.5 eV off for Schottky and Frenkel pairs, nearly all in halides, and a like calculation of neutral oxygen vacancies was 0.8 eV off."}, "notes": ["Charges from +2 to −2 were calculated, in a supercell of 54 atoms whose images lie 9.7 Å apart. There, at one mean-value k-point, away from Γ, VASP relaxed 15 defect structures with PBEsol, and then, with r²SCAN+rVV10, the best at each charge that the defect held. A relaxation stops, often at its first step in the second functional, once it is predicted to gain under 4 meV more in the first or 8 meV in the second, and that gain is counted. One that runs out of steps may have up to 50 meV left. The size correction (after Kumagai and Oba) uses a static permittivity of 6.1 to 15.8 by axis.", "An electron that might trap itself beside it wasn't sought. Only the nearest neighbours are listed, so longer bonds may be left out."], "caution": "The crystal's structure or ground state is in some doubt; see the notes after the results.", "values": {"host_band_gap_eV": 1.29, "stable_charges": [0], "transition_levels": [], "formation_energy_with_fermi_level_at_valence_band_top_eV": {"0": -0.05}, "formation_energy_with_fermi_level_in_mid_gap_eV": -0.05, "growth_for_these_energies": {"favours_the_defect": "most", "chemical_potentials_from_elements_at_0_K_eV": {"Se": 0.0, "S": -0.35}, "in_equilibrium_with": ["the phases into which the crystal would decompose, in its place", "solid MoS₂ from the Materials Project", "solid Mo₃Se₄S₂ from our own calculations"]}}, "structure": {"cell": {"a": 3.241, "c": 12.871}, "sites": [["Mo", "2c", 0, 0, 0.2375], ["Se", "2d", "1/3", "2/3", 0.3688], ["S", "2d", "1/3", "2/3", 0.1193]], "relaxed_in": "r²SCAN+rVV10", "starting_structure": "a calculated one from the Materials Project"}, "ground_state": {"method": "r²SCAN+rVV10", "program": "our DFT code", "energy_above_hull_meV_per_atom": 16, "magnetic_order": "none"}, "notes_on_the_results": {"notes": ["Aligned by the mean electrostatic potential, HSE06's valence-band top lies 0.25 eV below r²SCAN+rVV10's, and its conduction-band bottom 0.19 eV above r²SCAN+rVV10's, whose gap is 0.86 eV with the supercell's settings. Unless it is said below, a deep level stays put while those edges move, so its depth changes by that edge's shift.", "The defect is neutral at every Fermi level, with no level in the gap.", "At a charge of 0, it has 3 Mo at 2.53 Å, where S had 3 Mo at 2.41 Å.", "These energies put the crystal 16 meV per atom above its competing phases of other formulas, which is within the functional's error, so it is taken as level with them, which narrows the chemical potentials' range or fixes them.", "When neutral it costs about nothing, so it mixes freely with the host.", "The remaining notes are on the crystal's structure and ground state.", "At its size, the gap in r²SCAN+rVV10 is typically 20 to 40% too narrow, by our tests, and can be under half the real one."]}, "run_times": {"this_property": ["Our DFT code, r²SCAN single point, 2 runs (6 atoms): 4 s (98 k-points) and 16 s (432 k-points) on 4 vCPUs.", "Our DFT code, r²SCAN single point with band energies, 4 runs (6 atoms, 225 k-points): from 3 s (bands at 21 k-points) to 8 s (bands at 31 k-points) on 4 vCPUs, summing to 25 s.", "Our DFT code, HSE06 single point with band energies (6 atoms, 225 k-points, bands at 3 k-points): 1.7 min on 16 vCPUs (Intel Xeon).", "Our DFT code, HSE06 single point (6 atoms, 225 k-points): 18 s on 16 vCPUs (AMD EPYC).", "Our DFT code, r²SCAN DFPT Γ-point phonons, permittivity and Born charges with their ground state (6 atoms, 225 k-points, further k-points of its own for the field's response): 49 s on 4 vCPUs (Intel Xeon 6975P-C).", "pydefect, finite-size charge corrections, 12 runs: 2 to 5 s each on 4 vCPUs, summing to 38 s.", "Its runs, timed or not, include those on the perfect crystal, and any on an element, but not those behind its hull of competing phases."]}}